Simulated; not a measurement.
{"formula": "Ta3V8Al", "space_group": "R3m", "property": "optical response and colour of a metal", "method": {"name": "r²SCAN", "program": "dft", "known_error": "In our tests on 21 metals, its reflectance near 633 nm missed the measured one by 4 percentage points in the median, but by 19 to 28 in copper, TiN and AuAl₂, and in an earlier test by 38 in VN."}, "notes": ["The spectrum is that of independent particles, without local fields or spin–orbit coupling. The free electrons' damping isn't calculated, but taken as 0.1 eV. The transitions between bands are smeared by 0.1 eV, and their lifetimes, which would smooth peaks and dips, are left out.", "A reflectance is a flat surface's at normal incidence, and the colour is that of its mirror reflection in daylight. They and ε are means over polarisations. The film is free-standing and has that mean ε, and the sunlight is AM1.5G. The sphere is far smaller than the wavelength, and a value for a range is a mean over photon energy.", "The lowest plasmon is taken as the first energy at which ε₁ rises through zero with an ε₂ under 2, or under 5 if that zero is sharp. The strongest peak of energy loss can lie far higher. Over 8 eV ε₁ often grazes zero, so the plasmon can be many eV wide, and another zero could have counted. Its energy hasn't been tested against measurement."], "values": {"unscreened_plasma_energy_of_free_electrons_eV": 2.73, "least_unscreened_plasma_energy_over_polarisations_eV": 2.52, "polarisation_of_plasmon_and_onset": "across c", "lowest_plasmon_eV": 20.2, "interband_onset_eV": null, "reflectance_percent": {"450 nm": 59, "550 nm": 59, "633 nm": 59, "650 nm": 59}, "permittivity_at_633_nm": {"ε1": 3.3, "ε2": 31}, "interband_ε2": {"0.5 eV": 94, "0.75 eV": 64, "1 eV": 46, "1.25 eV": 35, "1.5 eV": 29, "2 eV": 31, "3 eV": 21, "5 eV": 13}, "colour_CIELAB": {"L*": 82, "a*": -1, "b*": 0, "C*": 1}, "sunlight_absorbed_by_an_opaque_piece_percent": 38, "daylight_through_a_10_nm_film_percent": 14, "width_of_hyperbolic_range_eV": 0.0, "absorption_of_a_small_sphere_in_water_um2_per_um3": {"400 to 700 nm": 10, "700 to 1350 nm": 4.1}, "mean_interband_ε2_from_800_to_2500_nm": 49}, "structure": {"cell": {"a": 4.971, "c": 24.821}, "sites": [["Ta", "3a", 0, 0, 0], ["Ta", "3a", 0, 0, 0.1244], ["Ta", "3a", 0, 0, 0.4992], ["V", "3a", 0, 0, 0.3138], ["V", "3a", 0, 0, 0.8109], ["V", "9b", 0.1651, 0.8349, 0.3953], ["V", "9b", 0.1666, 0.8334, 0.8945], ["Al", "3a", 0, 0, 0.6256]], "relaxed_in": "r²SCAN", "starting_structure": "a calculated one from the Alexandria database"}, "ground_state": {"method": "r²SCAN", "program": "dft", "energy_above_hull_meV_per_atom": 102, "magnetic_order": "none"}, "notes_on_the_results": {"notes": ["The free electrons' plasma energy is 2.73 eV (2.8 across c and 2.5 along c). The plasmon is given for light polarised across c, where the crystal conducts best. That polarisation's ε₁ first rises through zero at 1.35 eV, but with an ε₂ of 33 that is too damped to count as a plasmon. The lowest zero that is sharp, or has little loss, is the plasmon at 20.20 eV.", "For light polarised across c, the ε₂ of the transitions between bands is already over 1 at 0.3 eV, the lowest energy that is looked at, so no onset is given. A clear window, in which it stays under 1 just above the plasmon, is looked for only where the plasmon lies under 5 eV.", "At 633 nm, depending on the polarisation, it reflects 60% across c and 57% along c, a contrast of 3 points.", "The absorption of a small sphere of it in water has no strong, clear peak between 0.5 and 5 eV, but rises to 41 μm² per μm³ by 5 eV. The sphere's plasmon needs ε₁ near −3.5 and a small ε₂.", "From 2.29 eV to 2.43 eV, ε₁ is negative for one polarisation and positive for another, and that is the widest of several such stretches. But to count as hyperbolic it has to be larger in size than ε₂ in both, and no such range is 0.05 eV wide. Within that stretch it comes nearest at 2.37 eV, where ε is −1.3 + 30i across c and 1.2 + 28i along c."]}, "run_times": {"this_property": ["r²SCAN single point with independent-particle optics (12 atoms, 392 k-points, 185 bands, k·p interpolation between the k-points): 4.2 min on 4 vCPUs (Intel Xeon)."]}}